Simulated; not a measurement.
{"formula": "Sr3ZnSi2", "space_group": "P2_1/c", "property": "relaxed structure and formation energy", "method": {"name": "r²SCAN", "program": "dft", "known_error": "On alloys and other crystals with few anions or none in our tests, it missed measured formation enthalpies by 0.05 eV per atom and volumes by 1.5% on average. Its competing phases and elements may have used any of our builds. Put on one zero, their energies agreed within 0.13 meV per atom in nine of ten, but about one magnetic run in fifty ended in another state."}, "notes": ["A learned potential took the relaxation's first steps, and DFT finished it. No distortion of lower symmetry was looked for, except any that an order of spins or orbitals brings, so the crystal may be unstable against one.", "The hull is built from a list of measured and predicted phases of these elements, in the same method. Most of those were relaxed by a learned potential and then loosely by DFT, which in a few left the potential's cell as it was.", "A label such as Sr1 counts that element's sites, in the structure's order.", "The formation energy is relative to fcc Sr (ferromagnetic in r²SCAN, unlike the real metal; the moments lower that metal by about 8 meV per Sr atom), hcp Zn and diamond Si.", "Our list of phases has no other structure of this formula, so none was compared."], "values": {"formation_energy_eV_per_atom": -0.411, "energy_above_hull_meV_per_atom": 80, "cohesive_energy_eV_per_atom": 3.11, "band_gap_eV": 0.82, "gap_is_direct": true, "least_direct_gap_eV": 0.82, "density_g_per_cm3": 3.23, "volume_Å3_per_atom": 32.94, "magnetic_order": "none", "dimensions_of_bonding": 3, "is_polar": false, "nearest_neighbours_Å": {"Zn–Si": 2.27, "Sr–Si": 3.12, "Sr–Zn": 3.23}, "neighbours": {"Sr1": "4 Si (2 at 3.12, 1 at 3.17 and 1 at 3.18 Å), 1 Zn at 3.69 Å and 2 Sr at 3.98 and 4.00 Å", "Sr2": "2 Zn at 3.23 and 3.46 Å, 4 Si at 3.25 to 3.44 Å and 6 Sr at 4.12 to 4.28 Å [1 more Si at 4.27 Å]", "Sr3": "4 Si at 3.22 to 3.75 Å, 3 Zn (1 at 3.28, 1 at 3.76 and 1 at 4.02 Å) and 2 Sr at 3.98 and 4.00 Å [1 more Si at 4.47 Å]", "Zn": "2 Si at 2.27 and 2.29 Å (170° apart) and 6 Sr at 3.23 to 4.02 Å", "Si1": "1 Zn at 2.29 Å and 6 Sr at 3.12 to 3.44 Å", "Si2": "1 Zn at 2.27 Å and 6 Sr at 3.17 to 3.75 Å [1 more Sr at 4.27 Å]"}, "lowest_mixture_of_other_formulas": [{"formula": "Sr2Si", "space_group": "Pnma", "share_of_atoms": 0.5, "formation_energy_eV_per_atom": -0.463, "structure_is_from": "the Materials Project"}, {"formula": "SrZnSi", "space_group": "P6_3/mmc", "share_of_atoms": 0.5, "formation_energy_eV_per_atom": -0.519, "structure_is_from": "the Materials Project"}], "energy_above_that_mixture_meV_per_atom": 80}, "structure": {"cell": {"a": 7.797, "b": 10.721, "c": 10.037, "beta": 109.55}, "sites": [["Sr", "4e", 0.2131, 0.2252, 0.3099], ["Sr", "4e", 0.2601, 0.56, 0.5251], ["Sr", "4e", 0.2849, 0.5321, 0.1116], ["Zn", "4e", 0.2695, 0.6807, 0.8224], ["Si", "4e", 0.0365, 0.5392, 0.7675], ["Si", "4e", 0.4681, 0.2079, 0.1221]], "relaxed_in": "r²SCAN", "before_relaxation": {"source": "a calculated one from the Alexandria database", "space_group": "P2_1/c", "cell": {"a": 7.771, "b": 10.817, "c": 10.053, "beta": 109.61}, "sites": [["Sr", "4e", 0.2111, 0.2262, 0.31], ["Sr", "4e", 0.2595, 0.5598, 0.5242], ["Sr", "4e", 0.2863, 0.5307, 0.1124], ["Zn", "4e", 0.2712, 0.6823, 0.8229], ["Si", "4e", 0.0378, 0.5377, 0.7686], ["Si", "4e", 0.4644, 0.2036, 0.1213]]}}, "notes_on_the_results": {"notes": ["No moments survive from a start with parallel spins.", "The band gap is direct, at Γ.", "At its size, the gap in r²SCAN is typically 20 to 40% too narrow, by our tests, and can be under half the real one."]}, "run_times": {"relaxation_and_ground_state": ["The learned potential PET-MAD, first guess at the structure, which DFT may not use (24 atoms): 13 s on 4 vCPUs (AMD EPYC).", "r²SCAN single point, 3 runs (24 atoms): from 13 s (48 k-points) to 15 s (16 k-points, spin-polarised) on 16 vCPUs (AMD EPYC), summing to 41 s.", "r²SCAN relaxation (24 atoms, 24 k-points, 5 steps): 17 s on 16 vCPUs (AMD EPYC).", "r²SCAN single point with band energies, 2 runs (24 atoms, 36 k-points): 20 s (bands at 24 k-points) and 31 s (bands at 86 k-points) on 16 vCPUs (AMD EPYC).", "Together these used 30 vCPU-minutes."]}}